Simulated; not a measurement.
{"series": "Ions by the loss of X from Ir(O)X4, in the gas", "what_changes": "the ligand X", "about": "These values are gathered from the members' own records, and the series may have further members that aren't given here. A pair of members is compared in the methods that have both. The methods disagree on it if two put it in opposite orders, each by more than any stated margin, and it's otherwise too close to tell if one is within that margin. Signs are counted likewise. A percentage is null where the mean size is within the margin. Agreement between methods doesn't show that they're right.", "quantities": [{"quantity": "the threshold at 0 K of dissociative attachment, with the electron on what is lost, in eV", "methods_and_checks": ["A threshold is the least energy that an electron has to bring for the parts at rest, with no barrier or resonance calculated, and a negative one means that the step gives out energy. Single points in PySCF, in a triple-zeta basis with diffuse functions (quadruple zeta for CCSD(T)), on ωB97X-D3(BJ) structures, with a shared spin–orbit shift and, unless the value is vertical, zero-point energy. A member may never have been made. Each ion has the lowest form that any start reached. Other isomers weren't searched for, and may lie lower. Thresholds of attachment aren't checked against measurements."], "members": [{"member": "e⁻ + IrOF4 → IrOF3 + F⁻ (X = F)", "ωB97M-V": -0.83, "PBE0-D3(BJ)": -0.61, "r²SCAN-D4": -0.38, "B2GP-PLYP-D3(BJ)": -0.93, "CCSD(T)": -0.92}, {"member": "e⁻ + IrOCl4 → IrOCl3 + Cl⁻ (X = Cl)", "ωB97M-V": -2.28, "PBE0-D3(BJ)": -2.01, "r²SCAN-D4": -1.81, "B2GP-PLYP-D3(BJ)": -2.22, "CCSD(T)": -2.2}, {"member": "e⁻ + IrOBr4 → IrOBr3 + Br⁻ (X = Br)", "ωB97M-V": -2.48, "PBE0-D3(BJ)": -2.22, "r²SCAN-D4": -2.07, "B2GP-PLYP-D3(BJ)": -2.38, "CCSD(T)": -2.45}], "agreement": {"margin": 0.05, "all methods": {"on_each_member's_sign": {"agree": 3, "disagree": 0}, "on_each_pair's_order": {"agree": 3, "disagree": 0}}, "PBE0-D3(BJ) against ωB97M-V": {"on_each_member's_sign": {"agree": 3, "disagree": 0}, "on_each_pair's_order": {"agree": 3, "disagree": 0}, "mean_difference": 0.25, "mean_absolute_difference_as_percent_of_the_mean_size": 13.4, "mean_absolute_difference_in_changes_between_members_as_percent_of_their_mean_size": 3.0}, "r²SCAN-D4 against ωB97M-V": {"on_each_member's_sign": {"agree": 3, "disagree": 0}, "on_each_pair's_order": {"agree": 3, "disagree": 0}, "mean_difference": 0.443, "mean_absolute_difference_as_percent_of_the_mean_size": 23.8, "mean_absolute_difference_in_changes_between_members_as_percent_of_their_mean_size": 3.6}, "B2GP-PLYP-D3(BJ) against ωB97M-V": {"on_each_member's_sign": {"agree": 3, "disagree": 0}, "on_each_pair's_order": {"agree": 3, "disagree": 0}, "mean_difference": 0.02, "mean_absolute_difference_as_percent_of_the_mean_size": 4.7, "mean_absolute_difference_in_changes_between_members_as_percent_of_their_mean_size": 12.1}, "CCSD(T) against ωB97M-V": {"on_each_member's_sign": {"agree": 3, "disagree": 0}, "on_each_pair's_order": {"agree": 3, "disagree": 0}, "mean_difference": 0.00667, "mean_absolute_difference_as_percent_of_the_mean_size": 3.6, "mean_absolute_difference_in_changes_between_members_as_percent_of_their_mean_size": 10.3}}}, {"quantity": "the threshold at 0 K of dissociative ionisation, in eV", "methods_and_checks": ["A threshold is the least energy that an electron has to bring for the parts at rest, with no barrier or resonance calculated, and a negative one means that the step gives out energy. Single points in PySCF, in a triple-zeta basis with diffuse functions (quadruple zeta for CCSD(T)), on ωB97X-D3(BJ) structures, with a shared spin–orbit shift and, unless the value is vertical, zero-point energy. A member may never have been made. Each ion has the lowest form that any start reached. Other isomers weren't searched for, and may lie lower. The check that follows covers only the members that are marked as within it. On 16 measured thresholds of dissociative ionisation (of halomethanes, three hydrides and three carbonyls), ωB97M-V is off by a mean of 0.25 eV (2.1%), which passes the limit of 3% that was set beforehand, as do its trends."], "members": [{"member": "e⁻ + IrOF4 → IrOF3⁺ + F + 2 e⁻ (X = F)", "ωB97M-V": 13.97, "PBE0-D3(BJ)": 13.86, "r²SCAN-D4": 13.95, "B2GP-PLYP-D3(BJ)": 14.06, "CCSD(T)": 13.94}, {"member": "e⁻ + IrOCl4 → IrOCl3⁺ + Cl + 2 e⁻ (X = Cl)", "ωB97M-V": 11.42, "PBE0-D3(BJ)": 11.35, "r²SCAN-D4": 11.33, "B2GP-PLYP-D3(BJ)": 11.37, "CCSD(T)": 11.33}, {"member": "e⁻ + IrOBr4 → IrOBr3⁺ + Br + 2 e⁻ (X = Br)", "note": "In the reference determinant of B2GP-PLYP-D3(BJ), IrOBr3⁺ is a mixture of spins (⟨S²⟩ is 0.92, against 0.75 for a pure doublet), which makes B2GP-PLYP-D3(BJ) less sure.", "ωB97M-V": 10.42, "PBE0-D3(BJ)": 10.42, "r²SCAN-D4": 10.37, "B2GP-PLYP-D3(BJ)": 10.43, "CCSD(T)": 10.36}], "agreement": {"margin": 0.05, "all methods": {"on_each_member's_sign": {"agree": 3, "disagree": 0}, "on_each_pair's_order": {"agree": 3, "disagree": 0}}, "PBE0-D3(BJ) against ωB97M-V": {"on_each_member's_sign": {"agree": 3, "disagree": 0}, "on_each_pair's_order": {"agree": 3, "disagree": 0}, "mean_difference": -0.06, "mean_absolute_difference_as_percent_of_the_mean_size": 0.5, "mean_absolute_difference_in_changes_between_members_as_percent_of_their_mean_size": 3.1}, "r²SCAN-D4 against ωB97M-V": {"on_each_member's_sign": {"agree": 3, "disagree": 0}, "on_each_pair's_order": {"agree": 3, "disagree": 0}, "mean_difference": -0.0533, "mean_absolute_difference_as_percent_of_the_mean_size": 0.4, "mean_absolute_difference_in_changes_between_members_as_percent_of_their_mean_size": 2.0}, "B2GP-PLYP-D3(BJ) against ωB97M-V": {"on_each_member's_sign": {"agree": 3, "disagree": 0}, "on_each_pair's_order": {"agree": 3, "disagree": 0}, "mean_difference": 0.0167, "mean_absolute_difference_as_percent_of_the_mean_size": 0.4, "mean_absolute_difference_in_changes_between_members_as_percent_of_their_mean_size": 3.9}, "CCSD(T) against ωB97M-V": {"on_each_member's_sign": {"agree": 3, "disagree": 0}, "on_each_pair's_order": {"agree": 3, "disagree": 0}, "mean_difference": -0.06, "mean_absolute_difference_as_percent_of_the_mean_size": 0.5, "mean_absolute_difference_in_changes_between_members_as_percent_of_their_mean_size": 1.7}}}, {"quantity": "the threshold at 0 K of dissociative attachment, with the electron on what remains, in eV", "methods_and_checks": ["A threshold is the least energy that an electron has to bring for the parts at rest, with no barrier or resonance calculated, and a negative one means that the step gives out energy. Single points in PySCF, in a triple-zeta basis with diffuse functions (quadruple zeta for CCSD(T)), on ωB97X-D3(BJ) structures, with a shared spin–orbit shift and, unless the value is vertical, zero-point energy. A member may never have been made. Each ion has the lowest form that any start reached. Other isomers weren't searched for, and may lie lower. Thresholds of attachment aren't checked against measurements."], "members": [{"member": "e⁻ + IrOF4 → IrOF3⁻ + F (X = F)", "note": "The methods disagree on the spin of IrOF3⁻: the doublet is lower in B2GP-PLYP-D3(BJ), by up to 0.24 eV. The relaxed IrOF3⁻ is taken as the quartet in every method.", "ωB97M-V": -1.7, "PBE0-D3(BJ)": -1.51, "r²SCAN-D4": -1.05, "B2GP-PLYP-D3(BJ)": -1.37, "CCSD(T)": -1.59}, {"member": "e⁻ + IrOCl4 → IrOCl3⁻ + Cl (X = Cl)", "note": "The methods disagree on the spin of IrOCl3⁻: the quartet is lower in r²SCAN-D4, by up to 0.07 eV. The relaxed IrOCl3⁻ is taken as the doublet in every method. In the reference determinant of B2GP-PLYP-D3(BJ), IrOCl3⁻ is a mixture of spins (⟨S²⟩ is 1.06, against 0.75 for a pure doublet), which makes B2GP-PLYP-D3(BJ) less sure.", "ωB97M-V": -2.57, "PBE0-D3(BJ)": -2.16, "r²SCAN-D4": -1.79, "B2GP-PLYP-D3(BJ)": -2.13, "CCSD(T)": -2.43}, {"member": "e⁻ + IrOBr4 → IrOBr3⁻ + Br (X = Br)", "note": "In the reference determinant of CCSD(T), IrOBr3⁻ is a mixture of spins (⟨S²⟩ is 0.90, against 0.75 for a pure doublet), which makes CCSD(T) and B2GP-PLYP-D3(BJ) less sure.", "ωB97M-V": -2.94, "PBE0-D3(BJ)": -2.42, "r²SCAN-D4": -2.09, "B2GP-PLYP-D3(BJ)": -2.28, "CCSD(T)": -2.69}], "agreement": {"margin": 0.05, "all methods": {"on_each_member's_sign": {"agree": 3, "disagree": 0}, "on_each_pair's_order": {"agree": 3, "disagree": 0}}, "PBE0-D3(BJ) against ωB97M-V": {"on_each_member's_sign": {"agree": 3, "disagree": 0}, "on_each_pair's_order": {"agree": 3, "disagree": 0}, "mean_difference": 0.373, "mean_absolute_difference_as_percent_of_the_mean_size": 15.5, "mean_absolute_difference_in_changes_between_members_as_percent_of_their_mean_size": 26.6}, "r²SCAN-D4 against ωB97M-V": {"on_each_member's_sign": {"agree": 3, "disagree": 0}, "on_each_pair's_order": {"agree": 3, "disagree": 0}, "mean_difference": 0.76, "mean_absolute_difference_as_percent_of_the_mean_size": 31.6, "mean_absolute_difference_in_changes_between_members_as_percent_of_their_mean_size": 16.1}, "B2GP-PLYP-D3(BJ) against ωB97M-V": {"on_each_member's_sign": {"agree": 3, "disagree": 0}, "on_each_pair's_order": {"agree": 3, "disagree": 0}, "mean_difference": 0.477, "mean_absolute_difference_as_percent_of_the_mean_size": 19.8, "mean_absolute_difference_in_changes_between_members_as_percent_of_their_mean_size": 26.6}, "CCSD(T) against ωB97M-V": {"on_each_member's_sign": {"agree": 3, "disagree": 0}, "on_each_pair's_order": {"agree": 3, "disagree": 0}, "mean_difference": 0.167, "mean_absolute_difference_as_percent_of_the_mean_size": 6.9, "mean_absolute_difference_in_changes_between_members_as_percent_of_their_mean_size": 11.3}}}]}